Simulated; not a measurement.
{"formula": "Hf3V4Fe2", "space_group": "P-1", "property": "relaxed structure and formation energy", "method": {"name": "r²SCAN", "program": "dft", "known_error": "On magnetic metals in our tests, it missed measured formation enthalpies by 0.08 eV per atom and volumes by 2% on average. Its competing phases and elements may have used any of our builds. Put on one zero, their energies agreed within 0.13 meV per atom in nine of ten, but about one magnetic run in fifty ended in another state."}, "notes": ["A learned potential took the relaxation's first steps, and DFT finished it. No distortion of lower symmetry was looked for, except any that an order of spins or orbitals brings, so the crystal may be unstable against one.", "The values with spin–orbit coupling rest on a further run, with no atom moved and the spins started along c. All the others leave it out.", "The hull is built from a list of measured and predicted phases of these elements, in the same method. Most of those were relaxed by a learned potential and then loosely by DFT, which in a few left the potential's cell as it was.", "In our tests the cohesive energies of 22 transition metals missed by 0.4 eV per atom on average, and a compound carries its elements' errors in proportion.", "The states at the Fermi level are averaged over about 0.1 eV.", "A label such as Hf1 counts that element's sites, in the structure's order.", "The formation energy is relative to hcp Hf, bcc V and ferromagnetic bcc Fe.", "Our list of phases has no other structure of this formula, so none was compared.", "r²SCAN puts the magnetic metals Cr, Fe and Co too low in energy beside many of their compounds, so one that has been made can seem unstable, most of all where that element is among its competing phases. In our tests, the formation energies of CoSb, Co₂P, Zr₂Co, HfCo₂, FeGe, FeSi and Cr₃Si lay about 0.1 to 0.2 eV per atom above measured ones, but those of Pt's alloys with Cr or Fe (CrPt₃, FePt, FePt₃ and Fe₃Pt) lay about as far below.", "r²SCAN can give a metal moments that are too large, or that the real one lacks, and can choose the wrong order."], "caution": "Some of these results are doubtful; see the notes after them.", "structure": {"cell": {"a": 5.041, "b": 5.058, "c": 12.55, "alpha": 89.21, "beta": 88.73, "gamma": 60.85}, "sites": [["Hf", "2i", 0.0019, 0.4966, 0.1229], ["Hf", "2i", 0.3325, 0.8337, 0.5423], ["Hf", "2i", 0.3344, 0.8366, 0.7934], ["V", "1a", 0, 0, 0], ["V", "1g", 0, 0.5, 0.5], ["V", "2i", 0.1686, 0.1648, 0.3323], ["V", "2i", 0.3325, 0.3353, 0.6673], ["V", "2i", 0.3338, 0.828, 0.1657], ["Fe", "1d", 0.5, 0, 0], ["Fe", "1e", 0.5, 0.5, 0], ["Fe", "2i", 0.167, 0.6647, 0.3322]], "relaxed_in": "r²SCAN", "before_relaxation": {"source": "a guess, made by putting other elements into another crystal's structure, and relaxing or resizing it with learned potentials", "space_group": "P-1", "cell": {"a": 5.03, "b": 5.07, "c": 12.466, "alpha": 89.25, "beta": 88.79, "gamma": 60.72}, "sites": [["Hf", "2i", 0.0043, 0.4937, 0.123], ["Hf", "2i", 0.3317, 0.833, 0.5423], ["Hf", "2i", 0.3336, 0.8399, 0.7928], ["V", "1a", 0, 0, 0], ["V", "1g", 0, 0.5, 0.5], ["V", "2i", 0.1681, 0.1634, 0.3326], ["V", "2i", 0.3323, 0.3365, 0.6673], ["V", "2i", 0.3334, 0.8241, 0.1666], ["Fe", "1d", 0.5, 0, 0], ["Fe", "1e", 0.5, 0.5, 0], ["Fe", "2i", 0.1674, 0.6626, 0.3332]]}}, "values": {"formation_energy_eV_per_atom": -0.122, "energy_above_hull_meV_per_atom": 0, "cohesive_energy_eV_per_atom": 5.36, "band_gap_eV": 0.0, "states_at_fermi_level_per_eV_per_atom": 0.68, "unenhanced_sommerfeld_coefficient_mJ_per_K2_per_mol_of_atoms": 1.59, "density_g_per_cm3": 10.12, "volume_Å3_per_atom": 15.52, "magnetic_order": "ferrimagnetic", "kind_of_order_is_decided_in_this_method": false, "net_moment_μB_per_formula_unit": 0.15, "formation_energy_with_spin_orbit_eV_per_atom": -0.127, "band_gap_with_spin_orbit_eV": 0.0, "states_at_fermi_level_with_spin_orbit_per_eV_per_atom": 0.69, "dimensions_of_bonding": 3, "is_polar": false, "nearest_neighbours_Å": {"V–Fe": 2.51, "Fe–Fe": 2.53, "Hf–Fe": 2.92, "Hf–V": 2.93}, "neighbours": {"Hf1": "5 Fe at 2.92 to 3.03 Å, 7 V at 2.95 to 3.01 Å and 4 Hf at 3.08 to 3.13 Å", "Hf2": "9 V at 2.94 to 3.01 Å, 3 Fe (1 at 3.00, 1 at 3.01 and 1 at 3.04 Å) and 4 Hf at 3.07 to 3.15 Å", "Hf3": "8 V at 2.93 to 3.02 Å, 4 Fe (1 at 2.98, 2 at 2.99 and 1 at 3.02 Å) and 4 Hf at 3.08 to 3.15 Å", "V1": "4 Fe (2 at 2.52 and 2 at 2.56 Å), 2 V at 2.57 Å and 6 Hf (4 at 2.96 and 2 at 2.97 Å) [icosahedron]", "V2, V3 and V4": "2 Fe at 2.52 to 2.53 Å, 4 V at 2.55 to 2.58 Å and 6 Hf at 2.93 to 3.02 Å [icosahedron]", "V5": "3 Fe (1 at 2.51, 1 at 2.52 and 1 at 2.54 Å), 3 V (2 at 2.57 and 1 at 2.58 Å) and 6 Hf at 2.95 to 3.00 Å [icosahedron]", "Fe1": "4 V at 2.52 Å, 2 Fe at 2.53 Å and 6 Hf (2 at 2.96, 2 at 2.99 and 2 at 3.01 Å) [icosahedron]", "Fe2": "2 Fe at 2.53 Å, 4 V (2 at 2.54 and 2 at 2.56 Å) and 6 Hf (2 at 2.92 and 4 at 2.98 Å) [icosahedron]", "Fe3": "6 V (1 at 2.51, 3 at 2.52 and 2 at 2.53 Å) and 6 Hf at 2.99 to 3.04 Å [icosahedron]"}, "lowest_mixture_of_other_formulas": [{"formula": "Hf2V3Fe", "space_group": "R-3m", "share_of_atoms": 0.667, "formation_energy_eV_per_atom": -0.099, "structure_is_by_analogy": true}, {"formula": "HfVFe", "space_group": "Imma", "share_of_atoms": 0.333, "formation_energy_eV_per_atom": -0.155, "structure_is_from": "Alexandria"}], "energy_above_that_mixture_meV_per_atom": -5}, "notes_on_the_results": {"notes": ["Another order lies about as low in the rougher runs, and the net moment is small, so the kind of order isn't decided.", "The relaxed crystal is itself among the listed phases, one built by analogy with a form of Zr₃V₄Fe₂."]}, "run_times": {"relaxation_and_ground_state": ["The learned potential PET-OMat, first guess at the structure, which DFT may not use (18 atoms): 14 s on 4 vCPUs (AMD EPYC).", "r²SCAN single point (18 atoms, 40 k-points, spin-polarised): 71 s on 16 vCPUs (Intel Xeon).", "r²SCAN single point (18 atoms, 140 k-points, spin-polarised, light settings): 15 min on 32 vCPUs (Intel Xeon).", "r²SCAN relaxation, 3 runs (spin-polarised): from 3.5 min (18 atoms, 140 k-points, 10 steps) to 5.5 min (18 atoms, 192 k-points, 6 steps) on 16 vCPUs, summing to 13 min.", "r²SCAN single point, 68 runs: from 20 s (18 atoms, 140 k-points, light settings) to 6.7 min (36 atoms, 70 k-points, spin-polarised, light settings) on 16 vCPUs, summing to 2.5 h.", "r²SCAN single point with band energies, 2 runs (18 atoms, 360 k-points, bands at 224 k-points, spin-polarised): 2.9 to 5.7 min each on 16 vCPUs.", "r²SCAN single point with density of states (18 atoms, 72 k-points, 576-point k-mesh for the density of states, spin-polarised): 84 s on 16 vCPUs (Intel Xeon).", "r²SCAN+SOC single point with density of states (18 atoms, 72 k-points, 576-point k-mesh for the density of states): 6.5 min on 16 vCPUs (Intel Xeon).", "Together these used 56 vCPU-hours."]}}